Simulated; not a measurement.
{"formula": "C12H10MgO5S", "space_group": "C2/c", "property": "electric field gradients and quadrupole couplings", "method": {"name": "r²SCAN+rVV10", "program": "dft", "known_error": "In our tests on 74 crystals, 83 quadrupole couplings of various elements lay typically 10% from the measured ones, and within 25% four times in five, though small ones can be far off."}, "notes": ["The gradients are for atoms at rest. Vzz is the tensor's principal value of largest size. A coupling is the size of eQVzz/h, for the isotope's tabulated quadrupole moment Q (Stone, IAEA, INDC(NDS)-0833, 2021). A site's number counts its element's sites in the structure's order.", "Our tests had no ²H. Where water or a CH₃, NH₃ or NH₄ group turns, a measured coupling is an average, and can be far smaller.", "The remaining notes are on the crystal's structure and ground state.", "The gap in r²SCAN+rVV10 is typically 20 to 30% too narrow, by our tests."], "structure": {"cell": {"a": 12.557, "b": 18.567, "c": 5.943, "beta": 113.77}, "sites": [["Mg", "4e", 0, 0.0246, 0.25], ["H", "8f", 0.0173, 0.1642, 0.1398], ["H", "8f", 0.0685, 0.3651, 0.4327], ["H", "8f", 0.1364, 0.1075, 0.7157], ["H", "8f", 0.1946, 0.3123, 0.1996], ["H", "8f", 0.2361, 0.4464, 0.5176], ["C", "8f", 0.1206, 0.335, 0.8118], ["C", "8f", 0.1325, 0.3721, 0.6192], ["C", "8f", 0.1893, 0.0739, 0.0919], ["C", "8f", 0.2024, 0.1124, 0.9011], ["C", "8f", 0.2033, 0.3427, 0.0522], ["C", "8f", 0.2264, 0.4174, 0.6665], ["O", "4e", 0, 0.1319, 0.25], ["O", "8f", 0.0213, 0.2396, 0.9747], ["O", "8f", 0.0985, 0.0308, 0.0469], ["S", "4e", 0, 0.721, 0.25]], "relaxed_in": "r²SCAN+rVV10", "starting_structure": "a measured one from the Crystallography Open Database"}, "values": {"sites": {"Mg": {"Vzz_1e21_V_per_m2": 0.7, "asymmetry": 0.48, "Vzz_axis": "at 46° to its shortest bond (to O)", "isotope": "25Mg", "quadrupole_coupling_size_MHz": 3.35, "highest_NQR_line_MHz": 0.965}, "H1": {"Vzz_1e21_V_per_m2": 3.59, "asymmetry": 0.14, "isotope": "2H", "quadrupole_coupling_size_MHz": 0.248, "highest_NQR_line_MHz": 0.195}, "H2": {"Vzz_1e21_V_per_m2": 2.92, "asymmetry": 0.06, "isotope": "2H", "quadrupole_coupling_size_MHz": 0.202, "highest_NQR_line_MHz": 0.155}, "H3": {"Vzz_1e21_V_per_m2": 2.92, "asymmetry": 0.08, "isotope": "2H", "quadrupole_coupling_size_MHz": 0.202, "highest_NQR_line_MHz": 0.155}, "H4": {"Vzz_1e21_V_per_m2": 2.86, "asymmetry": 0.05, "isotope": "2H", "quadrupole_coupling_size_MHz": 0.197, "highest_NQR_line_MHz": 0.15}, "H5": {"Vzz_1e21_V_per_m2": 2.87, "asymmetry": 0.08, "isotope": "2H", "quadrupole_coupling_size_MHz": 0.198, "highest_NQR_line_MHz": 0.153}, "C1": {"Vzz_1e21_V_per_m2": -1.74, "asymmetry": 0.69}, "C2": {"Vzz_1e21_V_per_m2": 2.97, "asymmetry": 0.17}, "C3": {"Vzz_1e21_V_per_m2": -3.41, "asymmetry": 0.52}, "C4": {"Vzz_1e21_V_per_m2": 2.05, "asymmetry": 0.22}, "C5": {"Vzz_1e21_V_per_m2": 3.18, "asymmetry": 0.21}, "C6": {"Vzz_1e21_V_per_m2": 2.11, "asymmetry": 0.19}, "O1": {"Vzz_1e21_V_per_m2": -13.8, "asymmetry": 0.7, "isotope": "17O", "quadrupole_coupling_size_MHz": 8.53, "highest_NQR_line_MHz": 2.37}, "O2": {"Vzz_1e21_V_per_m2": 12.6, "asymmetry": 0.27, "isotope": "17O", "quadrupole_coupling_size_MHz": 7.82, "highest_NQR_line_MHz": 2.31}, "O3": {"Vzz_1e21_V_per_m2": 14.0, "asymmetry": 0.47, "isotope": "17O", "quadrupole_coupling_size_MHz": 8.65, "highest_NQR_line_MHz": 2.5}, "S": {"Vzz_1e21_V_per_m2": -2.71, "asymmetry": 0.7, "isotope": "33S", "quadrupole_coupling_size_MHz": 4.55, "highest_NQR_line_MHz": 2.45}}}, "ground_state": {"method": "r²SCAN+rVV10", "program": "dft", "energy_above_hull_meV_per_atom": 212, "magnetic_order": "none"}, "run_times": {"this_property": ["r²SCAN+rVV10 single point with electric field gradients (58 atoms, 72 k-points): 19 s on 16 vCPUs (AMD EPYC)."]}}